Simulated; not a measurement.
{"formula": "FeTe2O5Br", "space_group": "P2_1/c", "property": "relaxed structure and ground state", "method": {"name": "r²SCAN+D4", "program": "dft", "in_general": "The crystal is relaxed with density functional theory in a plane-wave PAW code, using r²SCAN+D4, with spin. That is r²SCAN, a meta-GGA functional, with the D4 correction for dispersion forces. DFT starts from a learned potential's guess (PET-MAD or PET-OMat) where that lies near the starting structure, and from the starting structure too where the guess goes far. A few collinear magnetic orders are tried wherever a moment survives, and the relaxation keeps the starting symmetry unless such an order lowers it. All this is at 0 K, for perfectly ordered crystals, without zero-point energy, spin–orbit coupling or a Hubbard U. D4 adds an attraction between pairs of atoms, whose strength goes by their elements, their numbers of neighbours and their estimated charges, and a term for triples. For many elements the pairs' strength can change abruptly with the number of neighbours, which put steps of up to 40 meV per atom in the energies of their measured crystals as we scaled the cells. Such steps turned up with Be, Na, Mg, K, Ca, Cr, Mn, Fe, Co, Ni, Rb, Sr, Tc, Ru, Pd, In, Sn, Cs, Ba, Eu, Re, Os, Tl and Pb, though seldom with some of them. Smaller ones, of up to about 7 meV per atom, also turned up with some of the other elements, most often Mo and W."}, "notes": ["The dispersion term of r²SCAN+D4 can change abruptly with an atom's number of neighbours. As we scaled measured crystals' cells, this put steps of up to 39 meV per atom in the energies of some with Fe. We didn't check this crystal or its elements' references for such a step. One could make its cell and energy wrong."], "structure": {"cell": {"a": 13.414, "b": 6.597, "c": 14.304, "beta": 108.18}, "sites": [["Fe", "4e", 0.0627, 0.206, 0.1447], ["Fe", "4e", 0.1173, 0.0028, 0.4746], ["Te", "4e", 0.1092, 0.6896, 0.2136], ["Te", "4e", 0.1955, 0.5178, 0.5202], ["Te", "4e", 0.2811, 0.2137, 0.3595], ["Te", "4e", 0.362, 0.0325, 0.6388], ["Br", "4e", 0.3828, 0.6382, 0.7774], ["Br", "4e", 0.4333, 0.7224, 0.0412], ["O", "4e", 0.0121, 0.2426, 0.2538], ["O", "4e", 0.0367, 0.5123, 0.1044], ["O", "4e", 0.0883, 0.7032, 0.4484], ["O", "4e", 0.0971, 0.5763, 0.6355], ["O", "4e", 0.1108, 0.2151, 0.0188], ["O", "4e", 0.1878, 0.0178, 0.3787], ["O", "4e", 0.2102, 0.2276, 0.7254], ["O", "4e", 0.2091, 0.0512, 0.8923], ["O", "4e", 0.2277, 0.5889, 0.0913], ["O", "4e", 0.335, 0.2368, 0.5456]], "relaxed_in": "r²SCAN+D4", "starting_structure": "a measured one from the Crystallography Open Database", "before_relaxation": {"space_group": "P2_1/c", "cell": {"a": 13.396, "b": 6.597, "c": 14.29, "beta": 108.12}, "sites": [["Fe", "4e", 0.0621, 0.2052, 0.1437], ["Fe", "4e", 0.1178, 0.0015, 0.4757], ["Te", "4e", 0.1083, 0.6904, 0.2137], ["Te", "4e", 0.197, 0.5167, 0.5191], ["Te", "4e", 0.2802, 0.2119, 0.3582], ["Te", "4e", 0.3624, 0.0342, 0.6384], ["Br", "4e", 0.3824, 0.6451, 0.7782], ["Br", "4e", 0.4348, 0.7174, 0.0434], ["O", "4e", 0.0119, 0.2437, 0.2538], ["O", "4e", 0.037, 0.5127, 0.1031], ["O", "4e", 0.089, 0.7015, 0.4479], ["O", "4e", 0.0973, 0.5774, 0.6362], ["O", "4e", 0.111, 0.2134, 0.0186], ["O", "4e", 0.1872, 0.0172, 0.3778], ["O", "4e", 0.2097, 0.2294, 0.7245], ["O", "4e", 0.2108, 0.0527, 0.8921], ["O", "4e", 0.2281, 0.5882, 0.0908], ["O", "4e", 0.3348, 0.2381, 0.545]]}}, "values": {"volume_Å3_per_atom": 16.7, "density_g_per_cm3": 5.2, "formation_energy_eV_per_atom": -1.186, "band_gap_eV": 1.7, "least_direct_gap_eV": 1.7, "magnetic_order": "antiferromagnetic", "net_spin_moment_μB_per_formula_unit": 0.0, "largest_atomic_spin_moment_μB": 3.83}, "measured": ["Measured at 291 K: a = 13.396 Å, b = 6.597 Å, c = 14.290 Å and β = 108.12° (Becker et al., Journal of the American Chemical Society, 2006; COD 4101394). The relaxed volume is 0.2% larger. In the measured cell, the relaxed fractional coordinates put every atom within 0.05 Å of its measured place."], "notes_on_the_results": {"notes": ["Relaxed FeTe₂O₅Br: space group P2_1/c, 72 atoms in the primitive cell, 16.70 Å³ per atom, 5.20 g/cm³", "Neighbours: Fe1 has 6 O at 1.90 to 2.10 Å [FeO₆ octahedron, uneven bonds, angles 78 to 109°]. Fe2 has 6 O (5 at 1.90 to 2.03 and 1 at 2.42 Å) [FeO₆ octahedron, uneven bonds, angles 74 to 105°]. Te1 has 3 O (1 at 1.86, 1 at 1.88 and 1 at 1.95 Å) [TeO₃ trigonal pyramid]. Te2 has 4 O (3 at 1.91 to 1.95 and 1 at 2.44 Å) [TeO₃ trigonal pyramid]. Te3 has 3 O (1 at 1.88, 1 at 1.90 and 1 at 1.96 Å) and 1 Br at 3.10 Å [TeO₃ trigonal pyramid]. Te4 has 2 O at 1.85 and 1.89 Å (96° apart) and 3 Br (1 at 2.55, 1 at 3.23 and 1 at 3.33 Å) [TeO₂Br trigonal pyramid]. Br1 has 3 Te (1 at 3.10, 1 at 3.23 and 1 at 3.33 Å). Br2 has 1 Te at 2.55 Å. O1, O6, O7 and O9 have 1 Te at 1.86 to 1.90 Å and 1 Fe at 1.90 to 2.00 Å (Te–O–Fe 124 to 138°). O2 has 1 Te at 1.95 Å and 3 Fe (1 at 2.02, 1 at 2.10 and 1 at 2.42 Å). O3 and O5 have 1 Te at 1.91 to 1.92 Å and 2 Fe at 1.98 to 2.10 Å. O4 has 2 Te at 1.88 and 2.44 Å and 1 Fe at 1.93 Å. O8 has 2 Te at 1.95 and 1.96 Å (127° apart). O10 has 1 Te at 1.85 Å. The shortest Fe–Fe distance is 3.16 Å.", "Formation energy: −1.186 eV per atom, from ferromagnetic bcc Fe (space group Im-3m), trigonal Te (space group P3_121), solid Br₂ (space group Cmce) and O₂ molecules.", "Magnetism: antiferromagnetic, with no net moment. Spins are opposed in all of the Fe1–Fe2 pairs at 3.16 Å and in all at 3.36 Å. The moments within atomic spheres, whose radii are about 0.4 of each atom's shortest bond and so grow with it, are Fe1 ±3.83, Fe2 ±3.80, O1 ±0.14, O2 ±0.03, O4 ±0.10, O6 ±0.16, O7 ±0.10, O9 ±0.11 μB.", "This is the lowest state found from 55 collinear starts. On the structure relaxed from parallel spins, rougher runs with fewer k-points give the states these energies in meV per Fe, by the share of pairs that are opposed: this order (all of Fe1–Fe2 at 3.14 Å, half at 4.75 Å and none of Fe2–Fe2 at 10.08 Å), −26; all of Fe1–Fe2 at 3.14 Å, all at 4.75 Å and all of Fe2–Fe2 at 10.08 Å, −23; all of Fe1–Fe2 at 3.14 Å, all at 4.75 Å and none of Fe2–Fe2 at 10.08 Å, −23; parallel, 0. With each relaxed and with the full k-points, this state lies 28 meV per Fe below parallel spins. The list leaves out further states, from −22 up.", "Band gap (r²SCAN+D4): 1.70 eV, direct. That is in the zone of the magnetic cell, which is twice as large as the crystal's primitive cell and folds its bands."]}, "run_times": {"this_calculation": ["The learned potential PET-OMat, first guess at the structure, which DFT may not use (72 atoms): 17 s on 4 vCPUs (AMD EPYC).", "r²SCAN+D4 single point, 57 runs: from 13 s (72 atoms, 9 k-points, light settings) to 94 s (72 atoms, 9 k-points, spin-polarised, light settings) on 16 vCPUs, summing to 43 min.", "r²SCAN+D4 relaxation, 5 runs (spin-polarised): from 1.8 min (72 atoms, 36 k-points, 2 steps) to 15 min (144 atoms, 3×3×3 k-mesh, 2 steps) on 16 vCPUs, summing to 37 min.", "r²SCAN+D4 single point with band energies, 2 runs (144 atoms, 3×3×3 k-mesh, spin-polarised): 11 min (bands at 24 k-points) and 15 min (bands at 21 k-points) on 16 vCPUs.", "Together these used 28 vCPU-hours."]}}